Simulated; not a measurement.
{"material": "amorphous SiO₂/largely crystalline HfO₂ with an oxide layer of 75% Ba and 25% W", "family": "dipole layers between amorphous silica and largely crystalline hafnia", "design": {"dopant": "W", "codopant": "Ba", "share": 75}, "added_cations_1e14_per_cm2": {"Ba": 5.44, "W": 1.81}, "method": "Learned potentials made this structure. NEP89 quenched the two films, and PET-MAD relaxed them, and then, with every mass set to 25 u, melted the middle of the stack at 5000 K, held it at 3200 K for 4.5 ps, cooled it to 1400 K in 9 ps and then to 100 K, and relaxed it. r²SCAN at 500 eV (PAW, Γ point, dipole correction) then relaxed it for up to 12 steps, towards 0.12 eV/Å. Atoms tagged 0 stayed where the potentials put them, and those tagged 2 moved as one body. The undoped stacks' and crystalline oxides' values were calculated beforehand in the DFT code, with the same PAW files. A threshold shift is the vacuum step of a blank, which is the same stack with a layer of HfO₂, less this stack's.", "check_against_measurements": "This method missed its check: for six elements, differences between mean shifts were 0.32 V off, where 0.25 was allowed and predicting no change gives 0.44. That supports a large change's direction, and not its size. The other quantities are unchecked. No measured shift was compared for Ba. No measured shift was compared for W.", "limits": "There is no silicon channel, gate metal or fixed charge, and the layer was put at the interface by hand. The potentials have no explicit long-range electrostatics. PET-MAD's energies favour large dipoles more than r²SCAN's do, so it probably exaggerates differences between layers. The slab's free faces can set its gap. The melt's height is fixed by an assumed volume for each oxide, which the added thickness mostly repeats.", "note": "This is one small glass. Its step scatters from glass to glass by 0.6 to 1.2 V, depending on the layer, so only the mean of many is a prediction. A state's shares are as the DFT code divides it among the atoms, and another division would give other shares.", "zero_of_the_shifts": "The blank only adds HfO₂ to HfO₂, which should shift nothing, yet its vacuum step lies 0.26 ± 0.05 V from that of the stack with no layer, for an unknown cause. So the zero of these shifts is unsure by about that much, and those from the blank were mostly more negative than the measured ones.", "threshold_shift_of_all_cells_V": {"mean": -1.109, "standard_error": 0.077, "cells": 126, "mean_from_the_stack_with_no_layer": -0.844}, "r2SCAN": {"vacuum_step_hafnia_less_silica_eV": 0.474, "slab_gap_eV": 3.064, "highest_filled_state_shares": {"O": 0.95, "Si": 0.03, "Hf": 0.0, "Ba": 0.01, "W": 0.0}, "lowest_empty_state_shares": {"O": 0.38, "Si": 0.0, "Hf": 0.05, "Ba": 0.01, "W": 0.56}, "threshold_shift_V": -2.099, "largest_force_left_eV_per_angstrom": 0.102, "dopants": {"Ba": {"effective_coordination_number": 4.54, "oxygen_bond_angstrom": 2.646, "share_of_its_oxygens_on_Si": 0.62, "share_of_its_oxygens_on_Hf": 0.24}, "W": {"effective_coordination_number": 4.37, "oxygen_bond_angstrom": 1.817, "share_of_its_oxygens_on_Si": 0.0, "share_of_its_oxygens_on_Hf": 0.67}}, "Si_O_Si_bridges": 43, "oxygens_on_one_Si": 10, "O_O_bonds": 0}, "structure_from_the_learned_potentials": {"cell_angstrom": [10.5, 10.5, 30.0], "elements": "O Si O O O O O O O O O O O Si Si Si O O Si Si O O O O Si Si O Si Si O Si O Si O O O O Si O Si Si O O O Si O O O O O Si O O O O O O O Si O Si O Si O O Si Si Si Si O O O O Hf O O O Hf O O O Hf O O Hf O O Hf Hf O O Hf O O O O Hf O O O O Hf Hf O Hf O Hf Hf O Hf O O O Hf O O Hf O O Hf O O O Hf Hf O Hf O O O O Hf Hf O O Hf O O O O O Hf O O O O Ba Ba O O O O Ba Ba O O O O O O Ba W W Ba", "tags": "10011000111011110011001000001110011011000111110101101001111000011100110012112122211122112221111112212122222121121222112122112111221221122111222111111111111111111111", "positions_angstrom": [[7.529, 8.596, 11.941], [8.002, 7.991, 6.108], [7.133, 3.147, 7.479], [8.035, 6.522, 9.56], [1.326, 6.317, 10.812], [8.863, 3.274, 5.571], [6.727, 7.056, 5.721], [1.797, 2.548, 8.558], [10.051, 7.626, 12.254], [5.293, 3.338, 11.836], [3.172, 7.948, 9.958], [3.029, 1.208, 6.644], [0.96, 0.275, 13.992], [5.895, 8.961, 12.091], [9.696, 3.41, 11.88], [2.496, 5.154, 14.318], [7.755, 9.486, 5.446], [6.931, 1.698, 5.222], [3.748, 3.934, 11.686], [4.098, 7.56, 15.564], [6.109, 5.636, 7.854], [7.339, 0.576, 7.582], [0.165, 3.056, 10.629], [2.779, 5.827, 8.459], [5.842, 5.8, 6.267], [6.678, 1.872, 8.349], [9.803, 2.257, 8.027], [6.895, 0.259, 6.024], [4.543, 8.74, 9.49], [1.424, 6.132, 13.511], [0.457, 6.258, 12.207], [10.271, 7.116, 8.239], [10.006, 3.238, 6.708], [1.427, 0.678, 10.363], [2.819, 2.834, 10.984], [5.298, 10.439, 6.026], [6.347, 4.899, 10.278], [6.654, 3.442, 10.918], [10.113, 4.796, 7.154], [2.876, 5.554, 6.86], [8.895, 7.682, 8.897], [6.867, 2.19, 9.905], [8.041, 3.467, 11.745], [5.198, 9.634, 10.663], [9.098, 8.844, 11.69], [10.005, 2.35, 13.056], [8.03, 8.326, 7.692], [3.717, 5.325, 10.827], [1.516, 6.285, 6.275], [3.704, 6.102, 14.821], [9.994, 0.742, 13.559], [4.183, 9.732, 8.191], [5.628, 10.118, 13.155], [0.881, 2.665, 6.059], [4.234, 6.1, 6.136], [9.293, 8.805, 10.012], [3.157, 8.751, 15.028], [5.167, 7.569, 12.312], [2.748, 6.35, 10.011], [3.01, 3.944, 6.666], [10.464, 6.344, 6.815], [6.355, 4.455, 5.452], [4.367, 0.51, 7.229], [9.993, 4.966, 12.254], [9.538, 10.279, 12.253], [6.472, 6.164, 9.304], [2.219, 2.569, 6.978], [7.271, 3.165, 5.866], [1.53, 2.248, 10.162], [5.603, 7.523, 9.304], [9.401, 7.14, 5.809], [5.075, 1.674, 8.132], [3.647, 5.142, 20.594], [9.161, 10.105, 24.35], [7.408, 5.02, 20.96], [2.165, 7.391, 19.325], [5.66, 8.642, 22.957], [9.15, 3.856, 20.656], [2.16, 0.865, 22.77], [2.161, 3.39, 22.958], [7.411, 0.899, 24.726], [7.511, 6.518, 19.572], [5.584, 5.982, 19.373], [8.93, 0.746, 14.762], [7.41, 7.523, 23.247], [3.909, 6.149, 24.718], [3.808, 7.282, 17.143], [2.256, 3.252, 17.313], [2.161, 10.107, 24.352], [3.912, 8.957, 24.778], [9.159, 0.859, 22.767], [5.767, 9.681, 21.026], [7.44, 2.528, 21.129], [0.373, 2.472, 21.09], [6.826, 1.625, 17.323], [7.154, 7.988, 20.999], [7.448, 1.317, 19.455], [3.911, 0.899, 24.722], [2.161, 8.64, 22.959], [9.161, 2.583, 19.094], [5.661, 6.116, 22.765], [2.181, 3.738, 20.707], [3.91, 2.274, 23.251], [9.16, 3.385, 22.962], [5.661, 4.858, 24.347], [7.408, 3.709, 24.777], [3.909, 7.526, 23.248], [0.446, 1.225, 19.332], [7.41, 8.957, 24.773], [3.647, 6.084, 18.676], [4.004, 2.762, 21.23], [0.412, 3.706, 24.777], [9.136, 0.075, 19.022], [5.662, 10.108, 24.35], [9.162, 8.636, 22.959], [0.408, 6.147, 24.727], [9.224, 9.28, 20.679], [3.952, 8.744, 21.073], [9.164, 6.109, 22.766], [2.027, 9.042, 20.497], [2.155, 6.114, 22.768], [3.911, 3.708, 24.776], [0.455, 4.955, 20.845], [0.336, 6.404, 19.435], [0.41, 7.52, 23.252], [4.142, 4.303, 17.696], [5.489, 4.217, 20.794], [9.096, 5.245, 19.105], [0.411, 8.956, 24.778], [7.41, 6.15, 24.718], [6.002, 3.179, 19.085], [2.16, 4.858, 24.35], [7.409, 2.272, 23.252], [0.737, 1.924, 17.241], [2.205, 2.425, 19.232], [0.411, 2.271, 23.251], [5.66, 3.391, 22.956], [7.627, 10.453, 21.038], [6.209, 3.818, 15.947], [0.417, 10.301, 20.931], [5.663, 0.865, 22.77], [9.161, 4.857, 24.35], [0.408, 0.897, 24.722], [0.426, 7.771, 21.114], [0.075, 6.755, 17.255], [9.207, 7.784, 19.339], [1.134, 9.606, 16.352], [9.08, 2.914, 16.165], [1.753, 10.162, 18.866], [3.224, 4.2, 13.188], [3.976, 2.019, 16.709], [1.812, 4.902, 18.572], [6.265, 5.822, 13.758], [6.703, 10.012, 15.437], [7.494, 6.863, 17.492], [1.899, 4.252, 15.52], [5.707, 0.2, 19.4], [5.676, 7.697, 15.306], [8.747, 5.535, 15.302], [9.002, 8.383, 15.574], [2.911, 9.885, 12.65], [8.961, 6.865, 16.458], [5.456, 2.925, 17.255], [0.091, 0.077, 8.327]]}, "structure_after_r2SCAN": {"cell_angstrom": [10.5, 10.5, 30.0], "elements": "O Si O O O O O O O O O O O Si Si Si O O Si Si O O O O Si Si O Si Si O Si O Si O O O O Si O Si Si O O O Si O O O O O Si O O O O O O O Si O Si O Si O O Si Si Si Si O O O O Hf O O O Hf O O O Hf O O Hf O O Hf Hf O O Hf O O O O Hf O O O O Hf Hf O Hf O Hf Hf O Hf O O O Hf O O Hf O O Hf O O O Hf Hf O Hf O O O O Hf Hf O O Hf O O O O O Hf O O O O Ba Ba O O O O Ba Ba O O O O O O Ba W W Ba", "tags": "10011000111011110011001000001110011011000111110101101001111000011100110012112122211122112221111112212122222121121222112122112111221221122111222111111111111111111111", "positions_angstrom": [[7.493, 8.638, 11.88], [8.002, 7.991, 6.108], [7.133, 3.147, 7.479], [8.042, 6.516, 9.556], [1.27, 6.407, 10.695], [8.863, 3.274, 5.571], [6.727, 7.056, 5.721], [1.797, 2.548, 8.558], [10.018, 7.737, 12.19], [5.254, 3.369, 11.794], [3.18, 7.995, 9.903], [3.029, 1.208, 6.644], [0.901, 0.395, 13.901], [5.89, 9.137, 12.03], [9.686, 3.546, 11.799], [2.52, 5.402, 14.195], [7.755, 9.486, 5.446], [6.931, 1.698, 5.222], [3.733, 4.02, 11.675], [4.141, 7.861, 15.308], [6.109, 5.636, 7.854], [7.339, 0.576, 7.582], [0.138, 3.233, 10.521], [2.779, 5.827, 8.459], [5.842, 5.8, 6.267], [6.678, 1.872, 8.349], [9.803, 2.257, 8.027], [6.895, 0.259, 6.024], [4.57, 8.772, 9.493], [1.464, 6.328, 13.342], [0.434, 6.392, 12.108], [10.271, 7.116, 8.239], [10.006, 3.238, 6.708], [1.34, 0.795, 10.405], [2.764, 2.926, 11.0], [5.298, 10.439, 6.026], [6.31, 4.939, 10.273], [6.629, 3.481, 10.904], [10.113, 4.796, 7.154], [2.876, 5.554, 6.86], [8.895, 7.682, 8.897], [6.857, 2.223, 9.899], [8.033, 3.559, 11.694], [5.248, 9.766, 10.56], [9.055, 8.943, 11.65], [10.053, 2.47, 12.927], [8.03, 8.326, 7.692], [3.698, 5.411, 10.824], [1.516, 6.285, 6.275], [3.719, 6.368, 14.661], [9.946, 0.877, 13.469], [4.183, 9.732, 8.191], [5.71, 10.352, 13.034], [0.881, 2.665, 6.059], [4.234, 6.1, 6.136], [9.268, 8.852, 9.97], [3.219, 9.043, 14.733], [5.059, 7.8, 12.214], [2.732, 6.414, 9.984], [3.01, 3.944, 6.666], [10.464, 6.344, 6.815], [6.355, 4.455, 5.452], [4.367, 0.51, 7.229], [9.976, 5.095, 12.19], [9.452, 10.399, 12.18], [6.471, 6.19, 9.294], [2.219, 2.569, 6.978], [7.271, 3.165, 5.866], [1.478, 2.356, 10.16], [5.63, 7.56, 9.289], [9.401, 7.14, 5.809], [5.075, 1.674, 8.132], [3.634, 5.618, 20.33], [9.139, 10.587, 24.054], [7.404, 5.493, 20.674], [2.139, 7.84, 19.02], [5.638, 9.123, 22.661], [9.128, 4.31, 20.365], [2.138, 1.346, 22.474], [2.139, 3.871, 22.662], [7.389, 1.38, 24.43], [7.49, 6.968, 19.284], [5.572, 6.411, 19.077], [8.859, 0.996, 14.632], [7.388, 8.004, 22.95], [3.887, 6.631, 24.422], [3.823, 7.73, 16.897], [2.274, 3.585, 17.119], [2.139, 10.588, 24.055], [3.89, 9.439, 24.482], [9.137, 1.34, 22.471], [5.741, 10.145, 20.736], [7.41, 3.003, 20.839], [0.345, 2.939, 20.806], [6.824, 2.047, 17.056], [7.14, 8.449, 20.696], [7.434, 1.765, 19.189], [3.889, 1.381, 24.426], [2.139, 9.121, 22.663], [9.141, 3.024, 18.812], [5.639, 6.597, 22.469], [2.16, 4.21, 20.441], [3.888, 2.756, 22.955], [9.138, 3.866, 22.666], [5.639, 5.34, 24.051], [7.386, 4.19, 24.481], [3.887, 8.007, 22.952], [0.433, 1.649, 19.09], [7.388, 9.438, 24.477], [3.622, 6.495, 18.414], [3.996, 3.24, 20.932], [0.39, 4.188, 24.481], [9.116, 0.51, 18.749], [5.64, 10.589, 24.054], [9.14, 9.118, 22.663], [0.386, 6.629, 24.431], [9.194, 9.72, 20.401], [3.943, 9.158, 20.786], [9.142, 6.59, 22.47], [2.012, 9.467, 20.24], [2.133, 6.595, 22.472], [3.889, 4.19, 24.48], [0.418, 5.42, 20.58], [0.32, 6.846, 19.163], [0.388, 8.001, 22.956], [4.134, 4.71, 17.436], [5.484, 4.686, 20.516], [9.079, 5.69, 18.796], [0.389, 9.437, 24.482], [7.388, 6.632, 24.422], [6.018, 3.622, 18.797], [2.138, 5.339, 24.054], [7.387, 2.753, 22.956], [0.746, 2.287, 17.023], [2.202, 2.83, 19.024], [0.389, 2.752, 22.955], [5.638, 3.873, 22.66], [7.595, 10.913, 20.761], [6.181, 4.211, 15.659], [0.39, 10.738, 20.668], [5.641, 1.347, 22.473], [9.139, 5.338, 24.054], [0.386, 1.378, 24.426], [0.401, 8.22, 20.822], [0.096, 7.199, 16.975], [9.194, 8.228, 19.052], [1.264, 9.764, 16.238], [9.103, 3.221, 15.951], [1.778, 10.605, 18.635], [3.258, 4.334, 13.175], [3.971, 2.395, 16.482], [1.811, 5.301, 18.35], [6.302, 6.059, 13.59], [6.715, 10.282, 15.381], [7.489, 7.329, 17.202], [1.821, 4.576, 15.374], [5.684, 0.652, 19.103], [5.718, 7.96, 15.047], [8.757, 5.816, 15.104], [8.987, 8.656, 15.192], [2.97, 10.3, 12.557], [8.966, 7.212, 16.183], [5.449, 3.336, 16.993], [0.141, 0.077, 8.359]]}, "run_times": ["melt and quench of 2 cells with the learned potential PET-MAD, 64 runs (164 atoms): 1,806 to 5,911 s each on 4 vCPUs (AMD EPYC, Intel Xeon).", "r²SCAN relaxation, 127 runs (164 atoms): 127 to 850 s each on 16 vCPUs (AMD EPYC, Intel Xeon).", "HSE06 single point, 4 runs (164 atoms): 457 to 719 s each on 16 vCPUs (AMD EPYC)."]}